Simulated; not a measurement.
{"formula": "C26H28O4", "space_group": "P-1", "property": "orbital make-up of the electronic states", "method": {"name": "r²SCAN+rVV10, with Löwdin's projections of the states", "program": "our DFT code", "known_error": "In our tests on 61 crystals, our DFT code and VASP agreed within 0.05 eV on a centre and 1 point on a share nine times in ten, but another choice of orbitals often changes a share by 10 to 60% of itself, and typically moves a centre by 0.1 eV, or by 0.3 for an early metal's d and 0.7 for a metal's p."}, "notes": ["Our DFT code projects the states on free atoms' orbitals, made orthogonal by Löwdin's method, and our own script averages over energy, so counts and shares are approximate.", "A shell's centre is the mean energy of the middle 80% of its filled states, over all its element's atoms, and its marks are the means around their 10% and 90% points. Its count includes its share of the bonds, so a formally empty shell has one too.", "Energies are from the valence-band top, and states are counted down to −12 eV. A shell may have gaps between its marks, so its centre is a mean and needn't be a level. Weight in a distant band can pull a mark far out, and the centre too.", "The shares of the highest filled and the lowest empty state are means over any states that are degenerate with them. Those within 0.3 eV can differ, since a flatter band nearby can outweigh that state.", "The rest of the states lies in shells that aren't named, such as most elements' outer s, or in no orbital, as between the atoms.", "The remaining notes are on the crystal's structure and ground state.", "In a crystal of molecules, the gap in r²SCAN+rVV10 was typically 35 to 45% narrower than by G₀W₀ in our tests."], "caution": "Some of these results are doubtful; see the notes after them.", "structure": {"cell": {"a": 6.306, "b": 7.424, "c": 11.3, "alpha": 97.14, "beta": 97.16, "gamma": 99.9}, "sites": [["C", "2i", -0.0047, 0.1245, 0.3807], ["C", "2i", 0.0081, 0.6526, 0.096], ["C", "2i", 0.003, 0.2574, 0.4793], ["C", "2i", 0.011, 0.8029, 0.1913], ["C", "2i", 0.1841, 0.4524, 0.9568], ["C", "2i", 0.188, 0.9183, 0.2553], ["C", "2i", 0.1851, 0.0636, 0.3536], ["C", "2i", 0.1993, 0.3328, 0.5542], ["C", "2i", 0.2182, 0.6116, 0.0565], ["C", "2i", 0.2452, 0.8444, 0.9266], ["C", "2i", 0.2936, 0.4217, 0.2083], ["C", "2i", 0.3816, 0.1442, 0.4282], ["C", "2i", 0.3889, 0.2754, 0.5282], ["H", "2i", 0.1448, 0.6973, 0.5005], ["H", "2i", 0.099, 0.894, 0.949], ["H", "2i", 0.1499, 0.1827, 0.7882], ["H", "2i", 0.1592, 0.9344, 0.6756], ["H", "2i", 0.1537, 0.4362, 0.2548], ["H", "2i", 0.2028, 0.4348, 0.6324], ["H", "2i", 0.2008, 0.7427, 0.8444], ["H", "2i", 0.2518, 0.296, 0.1416], ["H", "2i", 0.3341, 0.4231, 0.9275], ["H", "2i", 0.3479, 0.8992, 0.2365], ["H", "2i", 0.3642, 0.9612, 0.9117], ["H", "2i", 0.4297, 0.4089, 0.274], ["H", "2i", 0.4577, 0.6681, 0.4137], ["H", "2i", 0.4708, 0.9019, 0.5916], ["O", "2i", 0.3467, 0.7694, 0.0234], ["O", "2i", 0.3646, 0.5807, 0.1555]], "relaxed_in": "r²SCAN+rVV10", "starting_structure": "a measured one from the Crystallography Open Database"}, "values": {"filled_shells": {"C 2p": {"electrons_per_atom": 2.8, "centre_eV": -5.05, "lower_mark_eV": -9.4, "upper_mark_eV": -1.3}, "H 1s": {"electrons_per_atom": 0.7, "centre_eV": -5.67, "lower_mark_eV": -10.0, "upper_mark_eV": -2.7}, "O 2p": {"electrons_per_atom": 4.3, "centre_eV": -3.95, "lower_mark_eV": -8.1, "upper_mark_eV": -1.1}}, "shares_within_0.3_eV_of_the_valence_band_top_percent": {"C 2p": 95, "O 2p": 4, "the rest": 1}, "shares_within_0.3_eV_of_the_conduction_band_bottom_percent": {"C 2p": 92, "O 2p": 4, "H 1s": 1, "the rest": 4}, "shares_of_the_highest_filled_state_percent": {"C 2p": 98, "O 2p": 1, "the rest": 1}, "shares_of_the_lowest_empty_state_percent": {"C 2p": 91, "O 2p": 5, "H 1s": 1, "the rest": 4}}, "ground_state": {"method": "r²SCAN+rVV10", "program": "our DFT code", "energy_above_hull_meV_per_atom": 219, "magnetic_order": "none"}, "notes_on_the_results": {"notes": ["What a shell has below the lowest energy that is counted, as in the 2s bands of N, O and F, is left out, so its count can be short. That limit may run through a band here, so the marks and centres of H 1s may depend on it.", "The remaining notes are on the crystal's structure and ground state.", "Its volume ends 7% smaller than in the measured structure from which it began. The calculation leaves out thermal and zero-point expansion."]}, "run_times": {"this_property": ["Our DFT code, r²SCAN+rVV10 single point with density of states (58 atoms, 48 k-points, 360-point k-mesh for the density of states): 3.3 min on 16 vCPUs (Intel Xeon)."]}}